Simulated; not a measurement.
{"formula": "CsAg2PSe4", "space_group": "I222", "property": "relaxed structure and formation energy", "method": {"name": "r²SCAN+rVV10", "program": "dft"}, "notes": ["A learned potential took the relaxation's first steps, and DFT finished it. No distortion of lower symmetry was looked for, except any that an order of spins or orbitals brings, so the crystal may be unstable against one.", "The hull is built from a list of measured and predicted phases of these elements, in the same method. Most of those were relaxed by a learned potential and then loosely by DFT, which in a few left the potential's cell as it was.", "In our tests the cohesive energies of 22 transition metals missed by 0.4 eV per atom on average, and a compound carries its elements' errors in proportion.", "The formation energy is relative to bcc Cs, fcc Ag, black P (measured enthalpies usually start from red P or else from white P, which lies higher) and trigonal Se.", "Our list of phases has no other structure of this formula, so none was compared.", "r²SCAN+rVV10 puts Cu's and Ag's filled d levels too high, so such a compound's gap is typically 0.6 to 1.1 eV too narrow, and can close."], "structure": {"cell": {"a": 6.743, "b": 7.748, "c": 8.732}, "sites": [["Cs", "2a", 0, 0, 0], ["Ag", "4j", 0, 0.5, 0.1731], ["P", "2c", 0, 0, 0.5], ["Se", "8k", 0.184, 0.1743, 0.3563]], "relaxed_in": "r²SCAN+rVV10", "before_relaxation": {"source": "a calculated one from the Alexandria database", "space_group": "I222", "cell": {"a": 6.723, "b": 8.236, "c": 9.158}, "sites": [["Cs", "2a", 0, 0, 0], ["Ag", "4j", 0, 0.5, 0.1642], ["P", "2c", 0, 0, 0.5], ["Se", "8k", 0.1837, 0.1656, 0.3588]]}}, "values": {"formation_energy_eV_per_atom": -0.456, "energy_above_hull_meV_per_atom": 41, "cohesive_energy_eV_per_atom": 3.14, "band_gap_eV": 1.0, "gap_is_direct": true, "least_direct_gap_eV": 1.0, "density_g_per_cm3": 5.06, "volume_Å3_per_atom": 28.52, "magnetic_order": "none", "dimensions_of_bonding": 3, "is_polar": false, "nearest_neighbours_Å": {"P–Se": 2.22, "Ag–Se": 2.54, "Cs–Se": 3.53}, "neighbours": {"Cs": "8 Se (4 at 3.53 and 4 at 3.61 Å) [CsSe₈ triangular dodecahedron]", "Ag": "4 Se (2 at 2.54 and 2 at 3.24 Å, the nearest two 168° apart) and 1 Ag at 3.02 Å [AgSe₄, with angles of 88, 98, 121 and 168°; 2 more Se at 3.74 Å]", "P": "4 Se at 2.22 Å", "Se": "1 P at 2.22 Å, 2 Ag at 2.54 and 3.24 Å and 2 Cs at 3.53 and 3.61 Å"}, "lowest_mixture_of_other_formulas": [{"formula": "CsAgPSe3", "space_group": "P2_1/c", "share_of_atoms": 0.75, "formation_energy_eV_per_atom": -0.627, "structure_is_from": "the Materials Project"}, {"formula": "AgSe2", "space_group": "Pa-3", "share_of_atoms": 0.125, "formation_energy_eV_per_atom": -0.088, "structure_is_by_analogy": true}, {"formula": "Ag2Se", "space_group": "P2_12_12_1", "share_of_atoms": 0.125, "formation_energy_eV_per_atom": -0.125, "structure_is_from": "the Materials Project"}], "energy_above_that_mixture_meV_per_atom": 41}, "notes_on_the_results": {"notes": ["Through its 4 Se, Ag shares corners with 4 Ag (Ag–Se–Ag 133°) and 4 P. Through its 4 Se, P shares corners with 8 Ag. That count leaves out Cs.", "No moments survive from a start with parallel spins.", "The band gap is direct, at the zone-boundary point k = (0, 0, 1). Here k is in the reciprocal axes of the conventional cell."], "on_the_method": {"known_error": "On compounds with a large volume per atom in our tests, it missed measured formation enthalpies by 0.06 eV per atom and volumes by 1.7% on average. Its competing phases and elements may have used any of our builds. Put on one zero, their energies agreed within 0.13 meV per atom in nine of ten, but about one magnetic run in fifty ended in another state."}}, "run_times": {"relaxation_and_ground_state": ["The learned potential PET-MAD, first guess at the structure, which DFT may not use (8 atoms): 12 s on 4 vCPUs (AMD EPYC).", "r²SCAN+rVV10 single point, 2 runs (8 atoms): 29 s (45 k-points, spin-polarised) and 41 s (192 k-points) on 4 vCPUs (Intel Xeon).", "r²SCAN+rVV10 relaxation (8 atoms, 45 k-points, 7 steps): 43 s on 4 vCPUs (Intel Xeon).", "r²SCAN+rVV10 single point with band energies, 2 runs (8 atoms, 45 k-points): 15 s (bands at 4 k-points) and 38 s (bands at 51 k-points) on 4 vCPUs (Intel Xeon).", "Together these used 12 vCPU-minutes."]}}